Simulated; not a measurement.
{"formula": "Zr2Ni2Sn", "space_group": "P4_2/mnm", "property": "Bader charges", "method": {"name": "r²SCAN, with Bader's analysis of the density", "program": "our DFT code", "known_error": "In our tests on over 100 crystals, our DFT code's and VASP's mean charges of an element differed by 0.01 e in the median, and by about 0.3 e at most, in perchlorates, where our DFT code's match a calculation with all the electrons."}, "notes": ["A Bader charge is not an oxidation state: in a salt it's usually smaller, and in an alloy it also counts how the atoms share the space.", "Our own script averages the atoms' charges, and gives any maximum of the density on a bond between two like atoms of a non-metal or metalloid to those atoms.", "Electrons between the atoms, as in an electride, count as an atom's unless the density has a maximum there.", "The values leave out spin–orbit coupling."], "values": {"mean_charges_e": {"Zr": 1.49, "Ni": -1.18, "Sn": -0.62}, "mean_basin_volumes_Å3": {"Zr": 14.2, "Ni": 16.6, "Sn": 23.6}}, "structure": {"cell": {"a": 7.067, "c": 6.82}, "sites": [["Zr", "4f", 0.1556, 0.1556, 0], ["Zr", "4g", 0.3178, 0.6822, 0], ["Ni", "8j", 0.3743, 0.3743, 0.215], ["Sn", "4d", 0, 0.5, 0.25]], "relaxed_in": "r²SCAN", "starting_structure": "a calculated one from the Materials Project"}, "ground_state": {"method": "r²SCAN", "program": "our DFT code", "energy_above_hull_meV_per_atom": 37, "magnetic_order": "none"}, "run_times": {"this_property": ["Our DFT code, r²SCAN single point with Bader charges (20 atoms, 250 k-points): 23 s on 16 vCPUs (AMD EPYC)."]}}